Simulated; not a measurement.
{"formula": "KHgI", "space_group": "P4/nmm", "property": "spin–orbit splittings at the band edges", "method": {"name": "r²SCAN with spin–orbit coupling", "program": "dft", "known_error": "In our tests on 11 semiconductors with no atom heavier than tellurium, r²SCAN's split-off energies were typically 5% under the measured ones (in Carrier and Wei, arXiv:cond-mat/0403409), while its gaps are usually too narrow, and its spin splittings have had only one test against measurement (Sakano et al., arXiv:1205.3005)."}, "notes": ["The bands, and so the gap, were made self-consistent with spin–orbit coupling, with no atom moved.", "The crystal has an inversion, which with time reversal keeps every level twofold, so no band's spins are split.", "The remaining notes are on the crystal's structure and ground state.", "With spin–orbit coupling a gap in r²SCAN+rVV10 is usually too narrow, so it needn't be nearer the real one than the gap without."], "caution": "The crystal's structure or ground state is in some doubt; see the notes after the results.", "structure": {"origin_choice": 2, "cell": {"a": 4.843, "c": 9.531}, "sites": [["K", "2c", 0.25, 0.25, 0.3087], ["Hg", "2a", 0.75, 0.25, 0], ["I", "2c", 0.25, 0.25, 0.676]], "relaxed_in": "r²SCAN+rVV10", "starting_structure": "a calculated one from the Alexandria database"}, "values": {"r²SCAN_gap_without_the_coupling_eV": 1.07, "r²SCAN_gap_with_the_coupling_eV": 0.96, "valence_top_at": "Z", "conduction_bottom_at": "M", "valence_spin_splitting_meV": 0, "valence_spin_splitting_coefficient_α_eV_Å": 0, "conduction_spin_splitting_meV": 0, "conduction_spin_splitting_coefficient_α_eV_Å": 0}, "ground_state": {"method": "r²SCAN+rVV10", "program": "dft", "energy_above_hull_meV_per_atom": 103, "magnetic_order": "none"}, "notes_on_the_results": {"notes": ["Without the coupling, neither edge is a threefold level that lies clear of the other bands, so no split-off energy is given.", "The remaining notes are on the crystal's structure and ground state.", "The crystal's relaxation began in space group P2_1/m with 6 atoms in the primitive cell, and ended within 0.03 Å of the higher symmetry of space group P4/nmm.", "The crystal's strongest bonds, judged by their lengths, formed layers before its relaxation, and now form a three-dimensional network.", "At its size, the gap in r²SCAN+rVV10 is typically 20 to 40% too narrow, by our tests, and can be under half the real one."]}, "run_times": {"this_property": ["r²SCAN single point, 2 runs (6 atoms): 6 s (48 k-points) and 13 s (160 k-points) on 4 vCPUs (Intel Xeon).", "r²SCAN single point with band energies, 2 runs (6 atoms, 48 k-points): 14 s (bands at 92 k-points) and 18 s (bands at 42 k-points) on 4 vCPUs (Intel Xeon).", "r²SCAN+SOC single point with band energies (6 atoms, 48 k-points, with a search for the band edges over many further k-points): 11 s on 16 vCPUs (Intel Xeon).", "Together these used 6.3 vCPU-minutes."]}}